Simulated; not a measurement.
{"formula": "Ba3SnS5", "space_group": "I4/mcm", "property": "dielectric response", "method": {"name": "r²SCAN perturbation theory for the field, and r²SCAN+rVV10 finite displacements for the vibrations, at 0 K", "program": "dft", "known_error": "In our tests against measurements, in r²SCAN, electronic permittivities of main-group and closed-shell compounds were typically 4% too high (65 crystals)."}, "notes": ["The indices and the reflectance, at normal incidence, hold well below the gap and above the vibrations, and the polarisability is by Clausius and Mossotti's relation. A single permittivity is a mean over directions, and the single index and the reflectance follow from the mean electronic permittivity. The principal indices are listed lowest first, and the birefringence is their spread.", "Tensors have x along a and y in the plane of a and b, and a Born tensor is that of the atom at its site's listed position, with a row for each direction of the field. An element's sites are numbered in the structure's order.", "The listed frequencies are harmonic, at Γ and transverse, with each degenerate set given once, and a negative one is imaginary. Stability away from Γ wasn't calculated.", "The values leave out spin–orbit coupling.", "The remaining notes are on the crystal's structure and ground state.", "The gap in r²SCAN+rVV10 is typically 20 to 30% too narrow, by our tests."], "structure": {"cell": {"a": 8.392, "c": 14.447}, "sites": [["Ba", "4a", 0, 0, 0.25], ["Ba", "8h", 0.1612, 0.6612, 0], ["Sn", "4b", 0, 0.5, 0.25], ["S", "4c", 0, 0, 0], ["S", "16l", 0.1548, 0.6548, 0.3527]], "relaxed_in": "r²SCAN+rVV10", "starting_structure": "a calculated one from the Materials Project"}, "values": {"static_permittivity": null, "electronic_permittivity": 5.14, "ionic_permittivity": null, "refractive_index": 2.27, "principal_refractive_indices": [2.252, 2.252, 2.3], "birefringence": 0.048, "reflectance_below_the_gap": 0.151, "electronic_polarisability_Å3_per_formula_unit": 35.2, "static_permittivity_tensor": null, "electronic_permittivity_tensor": [[5.07, 0, 0], [0, 5.07, 0], [0, 0, 5.29]], "born_charges_e": [{"site": "Ba1", "mean": 2.76, "tensor": [[2.74, 0, 0], [0, 2.74, 0], [0, 0, 2.8]]}, {"site": "Ba2", "mean": 2.74, "tensor": [[2.78, -0.03, 0], [-0.03, 2.78, 0], [0, 0, 2.67]]}, {"site": "Sn", "mean": 3.04, "tensor": [[2.73, 0, 0], [0, 2.73, 0], [0, 0, 3.67]]}, {"site": "S1", "mean": -2.76, "tensor": [[-2.9, 0.4, 0], [-0.4, -2.9, 0], [0, 0, -2.47]]}, {"site": "S2", "mean": -2.13, "tensor": [[-2.03, -0.39, -0.37], [-0.39, -2.03, -0.37], [-0.42, -0.42, -2.34]]}], "infrared_active_frequencies_cm-1": [-30, 67, 72, 90, 111, 111, 126, 139, 170, 187, 212, 387, 397], "permittivity_that_each_adds": null, "other_optical_frequencies_cm-1": [32, 55, 61, 68, 69, 78, 84, 85, 89, 103, 105, 108, 110, 112, 144, 148, 161, 170, 189, 191, 381, 392, 394, 399], "highest_polar_longitudinal_frequency_cm-1": 423}, "ground_state": {"method": "r²SCAN+rVV10", "program": "dft", "energy_above_hull_meV_per_atom": 22, "magnetic_order": "none"}, "notes_on_the_results": {"notes": ["The static permittivity is too unsure to count as a result. A vibration at Γ is imaginary, at 30i cm⁻¹, so in r²SCAN+rVV10 the crystal would distort, unless zero-point motion or heat holds it. The ions' response holds only at a minimum. Moving the atoms along the vibration at 30i cm⁻¹ would lower the space group to I4cm. From the electrons and the real vibrations alone, the static permittivity would be 14.8 in the plane of a and b and 12.6 along c, with a mean of 14.1. That leaves out a polar vibration that came out imaginary or at zero, so a real crystal's value may be far higher for a field along that vibration's dipole.", "The lowest optical vibration's kinetic energy is 68% Ba and 28% S, and the highest one's 81% S and 19% Sn.", "By site, the lowest vibration's kinetic energy is 65% Ba1 and 26% S1.", "The structure's symmetry forbids piezoelectricity."]}, "run_times": {"this_property": ["r²SCAN+rVV10 finite-difference Γ-point phonons with their ground state (18 atoms, 32 k-points): 83 s on 16 vCPUs (Intel Xeon).", "r²SCAN DFPT permittivity and Born charges with their ground state (18 atoms, 32 k-points, further k-points of its own for the field's response): 29 s on 16 vCPUs (AMD EPYC).", "Together these used 30 vCPU-minutes."]}}